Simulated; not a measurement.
{"formula": "Ca2YAu3", "space_group": "Cmmm", "property": "orbital make-up of the electronic states", "method": {"name": "r²SCAN, with Löwdin's projections of the states", "program": "our DFT code", "known_error": "In our tests on 61 crystals, our DFT code and VASP agreed within 0.05 eV on a centre and 1 point on a share nine times in ten, but another choice of orbitals often changes a share by 10 to 60% of itself, and typically moves a centre by 0.1 eV, or by 0.3 for an early metal's d and 0.7 for a metal's p."}, "notes": ["Our DFT code projects the states on free atoms' orbitals, made orthogonal by Löwdin's method, and our own script averages over energy, so counts and shares are approximate.", "A shell's centre is the mean energy of the middle 80% of its filled states, over all its element's atoms, and its marks are the means around their 10% and 90% points. Its count includes its share of the bonds, so a formally empty shell has one too.", "Energies are from the Fermi level, and states are counted down to −12 eV, or −17 for Y 4d. A shell may have gaps between its marks, so its centre is a mean and needn't be a level. Weight in a distant band can pull a mark far out, and the centre too.", "Densities of states are of both spins, and are converged to about 5%, except beside narrow peaks and in dips. Those at the Fermi level are averaged over about 0.1 eV, so beside a steep edge they take in its tail.", "The empty d shell of Ca is projected on for the shares, and not for the counts.", "The d shells of Ca and Y are wide enough to take in part of the neighbours' states, so their weight in the filled states and at the Fermi level can be too high.", "These states are calculated without spin–orbit coupling, which would split Au 5d."], "caution": "Some of these results are doubtful; see the notes after them.", "values": {"filled_shells": {"Y 4d": {"electrons_per_atom": 2.3, "centre_eV": -2.51, "lower_mark_eV": -5.5, "upper_mark_eV": -0.2}, "Au 5d": {"electrons_per_atom": 9.7, "centre_eV": -4.81, "lower_mark_eV": -5.4, "upper_mark_eV": -4.0}}, "states_at_the_fermi_level_per_eV_per_atom": 0.58, "mean_states_per_eV_per_atom_in_ranges_from_the_fermi_level": {"−1.5 to 0 eV": 0.4, "−0.3 to 0 eV": 0.63, "0 to 0.3 eV": 0.52, "0 to 1.5 eV": 0.59}, "shares_at_the_fermi_level_percent": {"Y 4d": 26, "Ca 3d": 26, "Au 5d": 5, "the rest": 43}, "states_at_the_fermi_level_per_eV_per_atom_of_its_element": {"Ca 3d": 0.45, "Y 4d": 0.92, "Au 5d": 0.063}}, "structure": {"cell": {"a": 5.075, "b": 15.42, "c": 3.57}, "sites": [["Ca", "4i", 0, 0.3311, 0], ["Y", "2a", 0, 0, 0], ["Au", "2c", 0.5, 0, 0.5], ["Au", "4j", 0, 0.1569, 0.5]], "relaxed_in": "r²SCAN", "starting_structure": "a calculated one from the Alexandria database"}, "ground_state": {"method": "r²SCAN", "program": "our DFT code", "energy_above_hull_meV_per_atom": 29, "magnetic_order": "none"}, "notes_on_the_results": {"notes": ["Within 1.5 eV of the Fermi level the density of states, per eV and atom and averaged over about 0.1 eV, is highest (0.78) at +1.30 eV. Within 1.5 eV of the Fermi level it is lowest (0.13) at the lower end of that range.", "The rest of the states lies in shells that aren't named, such as most elements' outer s, or in no orbital, as between the atoms. At the Fermi level it is so large that the named shells are a poor description. Most metals' empty p shells aren't projected on, so their neighbours' counts and shares take in part of that weight."]}, "run_times": {"this_property": ["Our DFT code, r²SCAN single point with density of states, 2 runs (6 atoms, 640 k-points, 3,528-point k-mesh for the density of states): 24 to 28 s each on 16 vCPUs (AMD EPYC).", "Of these, the runs added for the analysis of the shells (methods run: r²SCAN) used 7.5 vCPU-minutes.", "Of these, the runs added for the analysis of the Fermi level (methods run: r²SCAN) used 6.4 vCPU-minutes.", "A calculation may also rest on runs that weren't added for it."]}}